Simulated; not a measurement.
{"material": "amorphous Ge₃₂As₁₃Se₅₅", "nominal_atomic_percent": {"As": 13.0, "Ge": 32.0, "Se": 55.0}, "how_its_cells_were_made": "A learned potential (a NEP) cooled 6 melts of about 100 atoms (starting temperature 1200 K) at 0.7 K/ps, under 0.3 GPa, and another, PET-MAD, annealed them. VASP, in r²SCAN+rVV10 without spin, then relaxed each glass's atoms and volume at 0 K. The melts were cooled under a load, which was chosen to bring six trial glasses near their measured densities. So fast a quench leaves more disorder than a real glass has, and the composition may really crystallise or unmix.", "cell": "Number 1 of 6. One cell's values scatter about the glass's.", "atoms_in_the_cell": {"As": 12, "Ge": 31, "Se": 53}, "structure": {"method": "A learned potential's quench, last relaxed in r²SCAN+rVV10 by our DFT code.", "cubic_cell_side_angstrom": 14.081, "positions_angstrom": {"As": [[11.9, 11.22, 11.2], [8.44, 0.37, 2.26], [12.15, 0.5, 12.63], [8.92, 5.95, 1.14], [3.27, 4.43, 8.92], [11.0, 1.65, 8.9], [11.96, 10.57, 8.82], [13.96, 11.96, 3.65], [10.63, 2.66, 0.89], [4.62, 1.46, 7.17], [0.07, 0.18, 2.71], [3.03, 8.42, 3.3]], "Ge": [[5.29, 13.2, 7.34], [11.13, 5.72, 6.64], [5.62, 4.6, 8.23], [9.01, 8.72, 3.27], [2.48, 8.39, 10.56], [4.28, 2.69, 1.69], [11.14, 3.47, 4.56], [3.57, 13.38, 1.24], [5.72, 7.62, 10.38], [7.11, 7.31, 2.36], [0.87, 2.55, 13.2], [11.0, 0.43, 2.1], [0.08, 5.91, 13.21], [8.12, 8.39, 12.89], [3.64, 1.97, 9.38], [4.29, 10.88, 9.15], [12.0, 0.11, 5.69], [10.4, 7.92, 1.41], [2.66, 5.29, 0.26], [5.6, 5.07, 3.27], [7.03, 8.06, 7.06], [7.38, 11.12, 5.17], [8.58, 13.87, 13.95], [10.32, 0.41, 10.99], [13.42, 8.03, 10.02], [2.61, 1.02, 12.2], [9.34, 8.39, 5.72], [3.22, 6.44, 6.05], [12.29, 4.83, 10.01], [0.04, 8.84, 2.14], [6.66, 11.04, 1.21]], "Se": [[9.43, 5.07, 5.06], [3.31, 11.87, 7.21], [11.1, 8.53, 9.88], [4.66, 11.53, 2.34], [0.19, 9.76, 8.66], [14.04, 6.02, 8.95], [2.57, 4.14, 6.63], [4.81, 1.7, 11.43], [13.1, 10.9, 1.66], [8.47, 1.38, 12.18], [3.17, 5.96, 3.53], [8.3, 6.05, 12.95], [2.17, 8.71, 1.07], [3.17, 10.74, 11.16], [6.3, 12.13, 9.21], [6.7, 2.52, 7.76], [10.07, 9.44, 13.68], [4.14, 7.19, 12.03], [9.73, 12.2, 10.64], [11.85, 12.0, 4.83], [1.79, 0.62, 9.94], [12.85, 4.19, 6.05], [5.2, 4.61, 0.64], [6.57, 13.31, 5.32], [7.42, 9.26, 10.81], [0.39, 8.26, 12.2], [11.68, 7.97, 6.17], [10.9, 13.0, 14.06], [13.43, 13.1, 11.29], [1.9, 3.06, 1.42], [10.08, 1.41, 5.17], [5.79, 5.92, 6.17], [1.86, 4.48, 11.97], [14.01, 1.13, 4.93], [0.84, 8.59, 4.36], [12.12, 3.73, 2.45], [4.86, 2.72, 3.92], [7.05, 5.75, 9.73], [12.66, 7.08, 1.56], [5.21, 0.86, 0.54], [7.1, 12.11, 13.25], [11.93, 5.53, 12.21], [8.46, 2.75, 1.97], [8.51, 11.1, 2.86], [5.89, 9.34, 5.19], [10.26, 5.19, 8.81], [12.96, 2.56, 9.97], [6.31, 8.76, 0.46], [4.61, 8.55, 8.46], [2.19, 13.0, 13.49], [12.16, 13.83, 8.02], [2.49, 13.93, 3.27], [9.17, 10.7, 6.6]]}}, "density": {"method": "The volume that VASP's r²SCAN+rVV10 gave after the learned potential's quench.", "known_error": "It was about 4% under the measured density in 32 chalcogenide glasses and films.", "g_per_cm3": 4.36}, "thermal_conductivity": {"method": "Calculated by the harmonic theory of Allen and Feldman, in r²SCAN+rVV10 without spin, by our plane-wave PAW DFT code. That relaxed the cell's atoms again at its volume, to 0.003 eV/Å, and found its force constants by perturbation theory, at 300 eV and Γ. They were interpolated to 4×4×4 wavevectors, with the long-ranged forces of the Born charges. A mode's diffusivity sums its couplings to the others by the heat flux, and we gave that sum's delta function a Gaussian's standard deviation of 0.44 meV, which is four spacings of the lower half of the modes. The modes have Bose–Einstein statistics, and the structure is frozen at every temperature. Anharmonicity, the long free paths of sound waves, any electrons' heat and a film's interfaces are left out.", "known_error": "It usually reads low, and it failed its check on changes. For about 35 chalcogenide glasses and films at room temperature, it gave a median of about 0.75 of the measured value, and 0.6 to 1.15 for eight in ten. Most bulk selenides read about 0.7, as did Ge₂Sb₂Te₅, the best-measured film, while one laboratory's films and two Te-rich glasses mostly read high. It followed the changes among bulk Ge–Ga–Se glasses, but among like tellurides it did worse than assuming none. Other temperatures are unchecked, and many such glasses soften or crystallise below 600 K.", "at_300_k_w_per_m_k": 0.159, "along_x_y_and_z_at_300_k_w_per_m_k": [0.123, 0.194, 0.16], "by_temperature_w_per_m_k": {"100 K": 0.141, "150 K": 0.151, "200 K": 0.156, "250 K": 0.158, "300 K": 0.159, "400 K": 0.161, "500 K": 0.161, "600 K": 0.162}}, "dielectric_response": {"method": "Perturbation theory in r²SCAN+rVV10 by our DFT code, on one shifted k-point, with the ions' part from the harmonic modes at Γ. One soft mode can dominate that part in a cell.", "known_error": "These weren't checked against measurements, and defect levels in a quenched cell's gap can inflate them. In 99 chalcogenide cells the electronic constant was a median 6% above that of a method in VASP, and the static one 9%.", "electronic_dielectric_constant": 7.84, "static_dielectric_constant": 11.7, "mean_born_charges_e": {"As": 0.84, "Ge": 2.1, "Se": -1.42}}, "run_times": ["r²SCAN+rVV10 relaxation, perturbation theory with a field and Allen–Feldman sums in our DFT code (96 atoms): 872 s on 16 vCPUs (AMD EPYC)."]}